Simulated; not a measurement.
{"formula": "Y4Ag3Au2", "space_group": "P-3m1", "property": "electric field gradients and quadrupole couplings", "method": {"name": "r²SCAN", "program": "dft", "known_error": "These runs use's own PAW data, which differ from the ground state's."}, "notes": ["The gradients are for atoms at rest. Vzz is the tensor's principal value of largest size. A coupling is the size of eQVzz/h, for the isotope's tabulated quadrupole moment Q (Stone, IAEA, INDC(NDS)-0833, 2021). A site's number counts its element's sites in the structure's order.", "Spin–orbit coupling is left out, which can move the gradients at and beside Au. In our tests it moved some heavy elements' by next to nothing, and Bi's in Bi₂Se₃ by over half."], "caution": "Some of these results are doubtful; see the notes after them.", "structure": {"cell": {"a": 4.94, "c": 9.717}, "sites": [["Y", "2c", 0, 0, 0.3356], ["Y", "2d", "1/3", "2/3", 0.1166], ["Ag", "1a", 0, 0, 0], ["Ag", "2d", "1/3", "2/3", 0.5012], ["Au", "2d", "1/3", "2/3", 0.8105]], "relaxed_in": "r²SCAN", "starting_structure": "a calculated one from the Alexandria database"}, "values": {"sites": {"Y1": {"Vzz_1e21_V_per_m2": 2.49, "asymmetry": 0.0}, "Y2": {"Vzz_1e21_V_per_m2": 6.27, "asymmetry": 0.0}, "Ag1": {"Vzz_1e21_V_per_m2": -4.51, "asymmetry": 0.0}, "Ag2": {"Vzz_1e21_V_per_m2": 5.09, "asymmetry": 0.0}, "Au": {"Vzz_1e21_V_per_m2": 6.08, "asymmetry": 0.0, "Vzz_axis": "along c (along its bonds to Ag and Y)", "isotope": "197Au", "quadrupole_coupling_size_MHz": 80.4, "highest_NQR_line_MHz": 40.2}}}, "ground_state": {"method": "r²SCAN", "program": "dft", "energy_above_hull_meV_per_atom": 84, "magnetic_order": "none"}, "notes_on_the_results": {"notes": ["By Löwdin's projections in the DFT code, Au's d orbitals hold 9.57 electrons, and dxy + dx²−y² − (dxz + dyz)/2 − dz² is −0.01, with z along the axis of Vzz. These counts move charge from anions to cations, so they compare only between sites with like neighbours, and to about 0.03 electron. A positive imbalance makes Vzz more positive, but uneven p orbitals, which aren't counted, often outweigh it.", "The gradient at Au is less sure than the known error says. Those of linear gold(I) were 11 to 38% too small, and those of square-planar gold(III) up to 1.9 mm/s off, most of all where the measured one is near zero.", "At Y1, Y2, Ag1 and Ag2, a coarser mesh of k-points may change the gradient by up to a quarter, or by 0.04 × 10²¹ V/m² where it is small."]}, "run_times": {"this_property": ["r²SCAN single point with electric field gradients (9 atoms, 2,601 k-points): 1.9 min on 4 vCPUs (Intel Xeon).", "r²SCAN single point with electric field gradients on a coarser k-mesh as a check (9 atoms, 1,125 k-points): 50 s on 4 vCPUs (Intel Xeon).", "r²SCAN single point (9 atoms, 500 k-points): 28 s on 4 vCPUs (Intel Xeon).", "Together these used 13 vCPU-minutes."]}}